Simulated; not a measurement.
{"property": "binding of a point defect to a dislocation", "host": "AlP", "host_structure": "zinc-blende", "dislocation": "30° Shockley partial", "burgers_vector": "1/6⟨112⟩, 2.24 Å long", "line": "⟨110⟩", "glide_plane": "{111}", "core": "Al core", "form": "glide set, with its core atoms paired along the line", "defect": "As in place of P", "series": ["Substitutes for P, and its vacancy, at the 30° Shockley partial (Al core) in AlP, by defect", "As in place of P at the dislocations of AlP, by dislocation"], "definition": "The defect's energy in the perfect crystal less that at its best place found at the core, each over the same cell without it, so that a positive value means attraction. The defect is defined by the atoms added and removed, and may take any shape. The main value has the Fermi level 55% of the way up each method's own gap, which is about as near to the middle as the clean cores stay neutral in HSE06, and on each side the charge that HSE06 makes stable there, among those found. The cores' own bands keep their filling.", "cell": "A periodic cell of 576 atoms, 15.5 Å long along the line, has two straight dislocations of opposite sign, joined by a ribbon of intrinsic stacking fault. Each lies 19 Å from the nearest other, and the cell was strained to cancel its mean stress, except along the line. The two cores are chemically unlike, and can carry opposite charges, which shifts each one's electrostatic potential. One dislocation takes the defect.", "method": "Plane-wave PAW DFT in our DFT code, at 0 K, with no vibrations or spin–orbit coupling. Every run has a cutoff of 330 eV (the middle of its fade, and below the program's default for many elements) and Gaussian smearing of 0.01 eV. r²SCAN relaxed the structures, at its own lattice. The values in HSE06 and a dielectric-dependent r²SCAN hybrid (13.6% exact exchange, which is 1/ε∞ in r²SCAN) are single points on those. Each supercell's energy follows our DFT code's search for lower electronic states, magnetic ones included. The reference is a perfect supercell of 576 atoms with the same length along the line. Forces are under 0.02 eV/Å, at the k-point (¼, ¼, ¼). Charged cells have Kumagai and Oba's correction, with r²SCAN's static permittivity (a mean of 9.5), and the two cells are aligned by the potential at the atoms farthest from the cores. A charge counts only where our own test finds its carriers bound to the defect, and not spread through the cell or along a core. A carrier that only a hybrid's own relaxation would trap is missed.", "search": "At the core the learned potential PET-MAD made 68 relaxations, from unlike sites and from random leaps. At each charge of the main search another learned potential relaxed 48 starts. DFT relaxed 19 structures: the lowest of those and some sites picked for their strain or bonding, and at other charges its own lowest and some with a bond opened. The perfect crystal was searched likewise, with 3 in DFT.", "known_errors": "This kind of calculation missed its small check against measurements. In Si, r²SCAN binds neutral O 44% and neutral B 90% more strongly than measured, and neutral Au 53% more weakly, though measurements average over sites. A weaker check of sites, mostly against images of nitride alloys, passed with 9 of 10: in eight cases in GaN, AlN and diamond (four from one experiment) r²SCAN puts the solute on the observed side of the core, as its size alone would, and in GaN it picks the dislocation that gathers more Al, but not the one that gathers more Mg. Binding energies in other hosts, and the charge levels, are unchecked. In 15 repeats, a cell with 1.8 times the atoms changed r²SCAN's binding by 0.025 eV (3%) on average, and by up to 0.08 eV (20%) for a charged dopant in GaAs. In 5, a longer line changed it by 0.016 eV (1%) on average. In 29 random cases, two searches from different seeds, one twice as wide and neither with exchanges of atoms, gave main values within 0.05 eV in 25. For a vacancy and an interstitial in SiC they differed by 0.6 and 0.7 eV (19 and 66%). In 6 cases the energy at some charge differed by over 0.1 eV, so the other charges and the levels are less sure. On 67 bindings in 14 semiconductors, r²SCAN in VASP differed by 0.024 eV (2%) on average, and at most by 0.18 eV (43%), for Cu in InP. That leaves out five in which VASP ended in another spin state, and those in which it gave no value. In 58 tests of r²SCAN, PBEsol and RPBE on small cells, these settings gave forces within 0.5% of those at 600 eV with the default cores.", "doubts": ["A charged defect's binding here includes the electrostatic potential of a charged line, which depends on the distance to the other core, and in a real crystal on its screening.", "Some of these results are doubtful; see the notes after them."], "charge": {"at_the_core": 1, "in_the_perfect_crystal": 0}, "binding_energy_eV": {"r²SCAN": 0.12, "HSE06": 0.12, "dielectric-dependent r²SCAN hybrid": 0.15}, "agreement": "All find attraction. They span 0.03 eV, or 23% of their mean size.", "by_charge": {"+3": {"r²SCAN at the core": "4 Al at 2.41–2.50 Å, 1.0 μB, but not stable while the clean core is neutral, so the core itself may hold these carriers", "r²SCAN in the perfect crystal": "not calculated"}, "+2": {"r²SCAN at the core": "4 Al at 2.42–2.51 Å, 0.0 μB, but not stable while the clean core is neutral, so the core itself may hold these carriers", "r²SCAN in the perfect crystal": "leaves holes in a band"}, "+1": {"r²SCAN at the core": "4 Al at 2.42–2.52 Å, 1.0 μB", "r²SCAN in the perfect crystal": "not calculated"}, "0": {"r²SCAN at the core": "4 Al at 2.42–2.52 Å, 0.0 μB", "r²SCAN in the perfect crystal": "4 Al at 2.43 Å, 0.0 μB", "binding_eV": {"r²SCAN": 0.12, "HSE06": 0.12}}, "−2": {"r²SCAN at the core": "changes the other dislocation's bonds, probably by passing carriers to it", "r²SCAN in the perfect crystal": "leaves electrons in a band"}}, "charge_levels": {"about": "Transitions between the charges that count, in eV above the perfect crystal's valence edge, so with no shallow, hydrogen-like ones. HSE06 has only the charges that r²SCAN makes stable, or nearly so, in or near its gap, at the core or in the crystal. The core's are given only within the window in which the clean core stays neutral, as judged by the clean array's bands and by opening a bond to trap two carriers. Here it's narrowed by a deeper trap, which separate runs found by relaxing a guest's charged form without the guest.", "r²SCAN": {"crystal's_gap": 1.92, "in_the_perfect_crystal": "none found", "window": [1.04, 1.85], "at_the_core": "none found", "binding_eV_with_the_Fermi_level_at_the_window's_ends": [0.13, 0.12]}, "HSE06": {"crystal's_gap": 2.28, "in_the_perfect_crystal": "none found", "window": [1.26, 2.28], "at_the_core": "none found", "binding_eV_with_the_Fermi_level_at_the_window's_ends": [0.12, 0.12]}}, "by_place": {"about": "r²SCAN's binding at each unlike place that it relaxed, with the charge 0 there and in the perfect crystal. It leaves out 1 where the defect didn't hold that charge or the other dislocation changed, which may be lower.", "columns": ["x from the core's middle (Å)", "y", "the clean site's volume (% over the crystal's)", "nearest atoms", "binding (eV)"], "rows": [[-0.4, -3.5, 4.2, "4 Al at 2.42–2.52 Å", 0.12], [-0.4, -3.5, 4.9, "4 Al at 2.42–2.52 Å", 0.1], [2.0, -0.4, 8.0, "4 Al at 2.43–2.47 Å", 0.07], [-1.8, -0.4, 7.1, "4 Al at 2.42–2.47 Å", 0.04], [8.5, -10.0, 0.0, "4 Al at 2.43–2.44 Å", 0.0, "between the dislocations"], [-1.0, 6.0, -2.1, "4 Al at 2.40–2.42 Å", -0.06]]}, "structures_in_r²SCAN": {"about": "Of the main states. Atoms are given in Å from the guest, with z along the line, and at the core y normal to {111}. The crystal's nearest neighbours are 2.37 Å apart. A Löwdin charge depends on its basis, and suits only a comparison of the two places.", "clean_core": {"period_ang": 7.75, "in_7.75_ang_of_line": {"rings_of_3_4_5_or_7_atoms": {"5": 3}, "atoms_without_their_four_usual_neighbours": {"Al bonded to 1 Al and 3 P": 2}}, "shortest_and_longest_bonds_ang": {"Al–P": [2.32, 2.46], "Al–Al": [2.59, 2.59]}, "least_and_greatest_bond_angle_deg": [87, 127]}, "at_the_core": {"ang_from_the_core's_middle": 3.5, "side": "away from the extra half-plane (stretched)", "clean_site's_Voronoi_volume_percent_over_the_crystal's": 4.2, "clean_site's_neighbours": {"Al": 4}, "electron's_potential_energy_at_the_clean_site_over_the_far_atoms'_eV": -0.04, "nearest_atoms": "4 Al at 2.42–2.52 Å", "ang_off_its_site": 0.01, "host_atoms_that_moved_over_0.3_bonds": 0, "Lowdin_charge_e": -0.34, "moment_added_to_the_cell_muB": 1.0, "charge_correction_eV": 0.07, "atoms": ["As 0.00 0.00 0.00", "Al -1.24 0.77 1.92", "Al -0.03 -2.47 0.11", "Al 2.35 0.72 0.44", "Al -1.28 0.73 -2.04", "P 3.42 -0.11 -1.52", "P -1.39 3.11 1.57", "P -0.02 -0.02 -3.87", "P 1.10 -3.26 -1.80", "P -0.02 -0.02 3.90", "P -3.47 -0.09 1.85", "P -2.29 -3.26 0.02", "P 1.09 -3.26 2.09", "P -3.50 -0.11 -2.03", "P 2.63 3.05 0.84", "Al 2.25 0.73 -3.43", "Al 0.55 4.09 0.55", "P 3.41 -0.11 2.39", "P -1.58 3.05 -2.36"]}, "in_the_perfect_crystal": {"nearest_atoms": "4 Al at 2.43 Å", "ang_off_its_site": 0.0, "host_atoms_that_moved_over_0.3_bonds": 0, "Lowdin_charge_e": -0.34, "moment_added_to_the_cell_muB": 0.0, "relaxation_volume_from_the_cell's_pressure_ang3": 4.4, "atoms": ["As 0.00 0.00 0.00", "Al -1.15 0.81 1.98", "Al -1.15 0.81 -1.98", "Al 0.00 -2.43 0.00", "Al 2.29 0.81 0.00", "P 0.00 0.00 3.89", "P 0.00 0.00 -3.89", "P 1.12 -3.18 -1.95", "P 3.37 0.00 -1.95", "P 2.25 3.18 0.00", "P -1.12 3.18 -1.94", "P -2.25 -3.18 0.00", "P -3.37 0.00 -1.94", "P -1.12 3.18 1.95", "P -3.37 0.00 1.95", "P 3.37 0.00 1.95", "P 1.12 -3.18 1.95"]}}, "notes_on_the_results": {"doubts": ["In HSE06 the clean cell would itself take up charge at that Fermi level, so the neutral line isn't the true reference there."]}, "run_times": ["r²SCAN relaxation of the host alone in the dipole's cell, with a search for lower electronic states, in our DFT code (576 atoms): 26 s on one H100.", "a search of a defect's sites and shapes, with the learned potential PET-MAD, 2 runs (576 atoms): 178 to 235 s each on 16 vCPUs (AMD EPYC 9755).", "r²SCAN relaxation of the defect in the dipole's cell, with a search for lower electronic states, in our DFT code, 19 runs (576 atoms): 28 to 143 s each on one H100.", "relaxations with a learned potential, and not DFT, 8 runs (576 atoms): 3 to 9 s each on one shared H100.", "r²SCAN relaxation of the host after the guest has left, in the dipole's cell, with a search for lower electronic states, in our DFT code, 2 runs (576 atoms): 33 to 34 s each on one H100.", "HSE06 single point of the defect in the dipole's cell, with a search for lower electronic states, in our DFT code, 4 runs (576 atoms): 51 to 54 s each on one H100.", "HSE06 single point of the host alone in the dipole's cell, with a search for lower electronic states, in our DFT code (576 atoms): 45 s on one H100.", "r²SCAN relaxation of carriers that the clean core traps, in the dipole's cell, with a search for lower electronic states, in our DFT code, 2 runs (576 atoms): 24 to 43 s each on one H100.", "HSE06 single point of carriers that the clean core traps, in the dipole's cell, with a search for lower electronic states, in our DFT code (576 atoms): 45 s on one H100.", "dielectric-dependent r²SCAN hybrid single point of the defect in the dipole's cell, with a search for lower electronic states, in our DFT code (576 atoms): 72 s on one H100.", "dielectric-dependent r²SCAN hybrid single point of the host alone in the dipole's cell, with a search for lower electronic states, in our DFT code (576 atoms): 65 s on one H100.", "r²SCAN relaxation of the host alone in the perfect supercell, with a search for lower electronic states, in our DFT code (576 atoms): 24 s on one H100.", "r²SCAN relaxation of the defect in the perfect supercell, with a search for lower electronic states, in our DFT code, 3 runs (576 atoms): 27 to 43 s each on one H100.", "HSE06 single point of the defect in the perfect supercell, with a search for lower electronic states, in our DFT code (576 atoms): 53 s on one H100.", "HSE06 single point of the host alone in the perfect supercell, with a search for lower electronic states, in our DFT code (576 atoms): 44 s on one H100.", "dielectric-dependent r²SCAN hybrid single point of the defect in the perfect supercell, with a search for lower electronic states, in our DFT code (576 atoms): 72 s on one H100.", "dielectric-dependent r²SCAN hybrid single point of the host alone in the perfect supercell, with a search for lower electronic states, in our DFT code (576 atoms): 68 s on one H100."]}